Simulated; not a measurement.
{"formula": "AgAuF6", "space_group": "P312", "property": "dielectric response", "method": {"name": "r²SCAN perturbation theory, at 0 K", "program": "dft", "known_error": "In our tests against measurements, in r²SCAN, electronic permittivities over 5, in transition metals' compounds, were typically 16% too high (12 crystals), and static ones under 20 in those compounds were 13% off (10, mostly measured at room temperature)."}, "notes": ["In our tests on crystals that have gaps under 1.5 eV and no Pb or Bi, the electronic permittivity was up to 40% off.", "The indices and the reflectance, at normal incidence, hold well below the gap and above the vibrations, and the polarisability is by Clausius and Mossotti's relation. A single permittivity is a mean over directions, and the single index and the reflectance follow from the mean electronic permittivity. The principal indices are listed lowest first, and the birefringence is their spread.", "Tensors have x along a and y in the plane of a and b, and a Born tensor is that of the atom at its site's listed position, with a row for each direction of the field.", "The listed frequencies are harmonic, at Γ and transverse, with each degenerate set given once. Stability away from Γ wasn't calculated.", "The static permittivity is for a cell that keeps its shape, so it leaves out any part from a piezoelectric strain.", "The values leave out spin–orbit coupling.", "The remaining notes are on the crystal's structure and ground state.", "r²SCAN puts Cu's and Ag's filled d levels too high, so such a compound's gap is typically 1 to 2 eV too narrow, and can close."], "caution": "Some of these results are doubtful; see the notes after them.", "values": {"static_permittivity": 13.4, "electronic_permittivity": 9.43, "ionic_permittivity": 3.96, "refractive_index": 3.07, "principal_refractive_indices": [2.844, 2.844, 3.479], "birefringence": 0.635, "reflectance_below_the_gap": 0.259, "electronic_polarisability_Å3_per_formula_unit": 20.7, "static_permittivity_tensor": [[10.4, 0, 0], [0, 10.4, 0], [0, 0, 19.3]], "electronic_permittivity_tensor": [[8.09, 0, 0], [0, 8.09, 0], [0, 0, 12.1]], "born_charges_e": [{"site": "Ag", "mean": 0.75, "tensor": [[0.66, 0, 0], [0, 0.66, 0], [0, 0, 0.93]]}, {"site": "Au", "mean": 2.87, "tensor": [[2.94, 0, 0], [0, 2.94, 0], [0, 0, 2.73]]}, {"site": "F", "mean": -0.6, "tensor": [[-0.64, -0.77, -0.53], [-0.82, -0.56, -0.15], [-0.83, -0.48, -0.61]]}], "infrared_active_frequencies_cm-1": [72, 74, 145, 195, 209, 225, 245, 247, 461, 559, 585], "permittivity_that_each_adds": [2.22, 0.91, 0.06, 0.03, 0.05, 0.19, 0.0, 0.03, 0.09, 0.25, 0.14], "other_optical_frequencies_cm-1": [211, 238, 470], "highest_polar_longitudinal_frequency_cm-1": 595}, "structure": {"cell": {"a": 5.133, "c": 5.146}, "sites": [["Ag", "1a", 0, 0, 0], ["Au", "1d", "1/3", "2/3", 0.5], ["F", "6l", 0.0303, 0.3598, 0.2741]], "relaxed_in": "r²SCAN", "starting_structure": "a calculated one from the Alexandria database"}, "ground_state": {"method": "r²SCAN", "program": "dft", "energy_above_hull_meV_per_atom": 0, "magnetic_order": "none"}, "notes_on_the_results": {"notes": ["The k-mesh may be coarse for the vibrations. It wasn't refined further, since a small error in their forces would change the static permittivity by under 4%.", "The least direct gap is only 0.85 eV in r²SCAN, whose gaps are usually too narrow, so the electronic permittivity and the figures that grow with it may be too large. In our tests r²SCAN's ε∞ was 7% above measurement in GaAs, but 29% in Cu₂O, whose band edge has d states.", "Of the 3.96 that the ions add to the mean permittivity, 2.22 comes from the vibration at 72 cm⁻¹ (kinetic energy 67% F and 27% Ag) and 0.91 from that at 74 cm⁻¹ (79% F and 17% Ag). The polar vibrations' mean frequency, weighted by what each adds and taken over inverse squares, is 81 cm⁻¹.", "The lowest optical vibration's kinetic energy is 67% F and 27% Ag, and the highest one's 83% F and 17% Au."]}, "run_times": {"this_property": ["r²SCAN DFPT Γ-point phonons, permittivity and Born charges with their ground state (8 atoms, 6×6×6 k-mesh, further k-points of its own for the field's response): 27 s on 16 vCPUs (AMD EPYC)."]}}